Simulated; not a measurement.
{"formula": "TaNiPd", "space_group": "Cmcm", "property": "Bader charges", "method": {"name": "r²SCAN, with Bader's analysis of the density", "program": "our DFT code", "known_error": "In our tests on over 100 crystals, our DFT code's and VASP's mean charges of an element differed by 0.01 e in the median, and by about 0.3 e at most, in perchlorates, where our DFT code's match a calculation with all the electrons."}, "notes": ["A Bader charge is not an oxidation state: in a salt it's usually smaller, and in an alloy it also counts how the atoms share the space.", "Our own script averages the atoms' charges, and gives any maximum of the density on a bond between two like atoms of a non-metal or metalloid to those atoms.", "Electrons between the atoms, as in an electride, count as an atom's unless the density has a maximum there.", "The values leave out spin–orbit coupling."], "values": {"mean_charges_e": {"Ta": 1.2, "Ni": -0.65, "Pd": -0.55}, "mean_basin_volumes_Å3": {"Ta": 13.6, "Ni": 12.8, "Pd": 15.9}}, "structure": {"cell": {"a": 2.834, "b": 13.736, "c": 4.356}, "sites": [["Ta", "4c", 0, 0.1018, 0.25], ["Ni", "4c", 0, 0.4477, 0.25], ["Pd", "4c", 0, 0.7813, 0.25]], "relaxed_in": "r²SCAN", "starting_structure": "a calculated one from the Alexandria database"}, "ground_state": {"method": "r²SCAN", "program": "our DFT code", "energy_above_hull_meV_per_atom": 34, "magnetic_order": "none"}, "run_times": {"this_property": ["Our DFT code, r²SCAN single point with Bader charges (6 atoms, 1,080 k-points): 24 s on 4 vCPUs (AMD EPYC)."]}}